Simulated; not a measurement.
{"material": "amorphous Si₅₆B₂₃P₁₆Ge₅ oxide", "family": "silicate glasses and oxynitrides", "design": {"base": "Si", "second": "B", "second_percent": 23, "third": "P", "third_percent": 16, "fourth": "Ge", "fourth_percent": 5, "nitrogen": 0}, "nominal_atomic_percent": {"B": 7.76, "Ge": 1.69, "O": 66.27, "P": 5.4, "Si": 18.89}, "method": "One cell of this glass, which learned potentials quenched from the melt and DFT then relaxed. One cell's values scatter about the glass's. Springs kept the hot anions from pairing. So fast a quench leaves more disorder than a real glass has, and the composition may really crystallise or unmix. VASP then calculated the cells in r²SCAN+rVV10 at one k-point, without spin. A cell counts as relaxed if no force is over 0.15 eV/Å. A learned potential proposes how the ions follow a strain or a field, and directions in which it slides are pinned. That can leave one cell's modulus a fifth too high. The moduli are Voigt's averages, an upper bound. Neighbours are counted within 1.32 times the cation's usual distance to its three nearest anions, and their means are over the cations. The mean bond length averages each kind of bond's median. The formation energy is from the elements' crystals and molecules, whose runs had their own cutoff and k-meshes, with no correction. The electrons' responses are plain r²SCAN's. The spectrum is of independent electrons on a finer mesh, with the empty bands raised by HSE06's shift. Tauc's line is fitted where α is 30,000 to 200,000 per cm, and no gap is given where it ends well below the cells' lowest transitions. The index is at 633 nm, from ε∞ in a finite field, with that spectrum's dispersion.", "check_against_measurements": {"summary": "Against measurements on dense films and bulk glasses of oxides and oxynitrides, this method's mean error, and its root-mean-square error in a change, were: density 1% low and 5% (45 cases); Young's modulus 18% low and 21% (29 cases); index 1% high and 3% (34 cases); dielectric constant κ 3% low and 37% (76 cases); Tauc gap 13% low and 23% (31 cases, and 1 with no value). Over amorphous materials of all sorts, they were 1% high and 2% for 50 bond lengths, and 1% high and 13% for 53 coordination numbers. No formation energy or thermal conductivity was compared.", "properties": {"density": {"bar": "met", "least_change_taken_as_resolved": "12%"}, "Young's modulus": {"bar": "missed, with an error in a change of 21% (23% among films), against a bar of 11% and 64% for predicting no change", "least_change_taken_as_resolved": "26%"}, "refractive index": {"bar": "missed, with an error in a change of 4.1% among films, against a bar of 3.5% and 19% for predicting no change", "least_change_taken_as_resolved": "7%"}, "dielectric constant κ": {"bar": "missed, with an error in a change of 37% (45% among films), against a bar of 15% and 90% for predicting no change", "least_change_taken_as_resolved": "45%"}, "Tauc gap": {"bar": "missed, with an error in a change of 23%, against a bar of 9% and 39% for predicting no change", "least_change_taken_as_resolved": "26%"}, "mean bond length": {"bar": "missed, with an error in a change of 2.7% among films, against a bar of 2% and 22% for predicting no change", "least_change_taken_as_resolved": "4%"}, "mean coordination number": {"bar": "missed, with an error in a change of 13% (15% among films), against a bar of 10% and 69% for predicting no change", "least_change_taken_as_resolved": "17%"}}}, "atoms_in_the_cell": {"B": 7, "Ge": 2, "O": 65, "P": 5, "Si": 19}, "density_g_per_cm3": 2.364, "youngs_modulus_gpa": 52.323, "mean_coordination": 3.818, "mean_bond_length_angstrom": 1.571, "formation_energy_ev_per_atom": -2.677, "static_dielectric_constant": 4.144, "refractive_index": 1.495, "tauc_gap_ev": 6.832, "bulk_modulus_gpa": 34.609, "shear_modulus_gpa": 20.962, "electronic_dielectric_constant": 2.21, "hse06_gap_between_levels_at_gamma_ev": 4.35, "failures": [], "structure_from_the_learned_potential": {"cubic_cell_side_angstrom": 11.101, "positions_angstrom": {"B": [[5.459, 6.933, 7.597], [2.292, 4.739, 9.976], [2.045, 9.391, 6.443], [7.418, 8.963, 0.487], [8.235, 6.827, 1.601], [5.331, 9.381, 3.185], [6.457, 0.365, 2.543]], "Ge": [[10.633, 2.076, 3.38], [11.004, 8.749, 2.894]], "O": [[8.924, 10.265, 9.326], [7.746, 1.266, 10.062], [10.821, 0.919, 4.644], [0.158, 7.842, 1.406], [1.975, 8.898, 7.73], [3.046, 5.89, 10.338], [3.311, 4.466, 3.968], [4.432, 10.075, 9.717], [1.028, 10.176, 0.552], [2.716, 8.008, 0.593], [0.768, 6.616, 7.651], [3.311, 7.202, 3.639], [1.196, 10.352, 6.004], [8.462, 6.351, 2.864], [0.814, 8.046, 9.969], [2.598, 0.8, 8.829], [2.188, 4.697, 8.392], [6.604, 9.728, 8.343], [4.789, 3.1, 0.82], [6.488, 9.826, 5.787], [1.479, 9.202, 3.448], [0.323, 1.415, 1.96], [1.087, 6.002, 3.866], [6.63, 3.136, 7.653], [9.665, 3.823, 10.714], [9.828, 5.604, 4.96], [2.959, 8.859, 5.61], [0.479, 2.286, 9.603], [10.036, 8.101, 4.144], [5.102, 7.612, 8.735], [4.019, 9.689, 3.326], [7.845, 7.406, 5.3], [0.192, 3.568, 3.899], [7.543, 2.794, 5.419], [8.934, 2.363, 3.134], [10.218, 10.224, 2.355], [0.891, 4.647, 6.192], [2.975, 3.417, 10.271], [5.814, 5.615, 7.649], [5.477, 7.53, 6.383], [1.014, 4.685, 10.553], [2.553, 5.733, 1.666], [5.273, 4.035, 9.656], [7.302, 0.865, 6.959], [0.778, 1.564, 7.064], [4.827, 6.648, 0.875], [5.911, 8.315, 3.816], [6.076, 10.183, 2.366], [7.951, 8.151, 1.434], [7.285, 3.647, 0.579], [9.86, 10.92, 6.801], [7.7, 4.909, 9.387], [0.271, 10.881, 8.917], [10.406, 8.643, 7.944], [7.941, 10.251, 0.445], [4.726, 1.619, 9.898], [9.903, 0.529, 0.093], [6.416, 1.226, 1.477], [8.417, 6.026, 0.515], [9.12, 2.575, 7.391], [6.491, 3.29, 3.038], [4.834, 0.296, 7.492], [6.471, 8.583, 10.709], [6.897, 0.808, 3.771], [10.785, 4.494, 8.372]], "P": [[4.418, 3.035, 10.427], [0.912, 5.087, 7.651], [8.549, 0.134, 10.508], [3.392, 6.541, 0.63], [7.765, 2.346, 6.912]], "Si": [[10.964, 0.022, 1.234], [7.495, 2.323, 3.877], [6.454, 8.25, 5.328], [5.623, 8.987, 9.407], [1.048, 1.164, 8.614], [6.409, 4.461, 8.565], [10.087, 10.196, 8.219], [6.277, 2.842, 1.5], [4.125, 0.376, 8.96], [1.193, 8.54, 0.354], [0.754, 8.075, 8.378], [2.669, 5.727, 3.349], [11.004, 3.764, 9.864], [2.913, 8.698, 3.989], [0.199, 4.959, 4.693], [9.005, 6.857, 4.307], [0.104, 0.438, 6.099], [8.271, 4.611, 10.879], [6.283, 10.718, 7.11]]}}, "structure_relaxed_by_dft": {"cubic_cell_side_angstrom": 11.104, "positions_angstrom": {"B": [[5.47, 6.937, 7.596], [2.303, 4.768, 9.954], [2.032, 9.362, 6.455], [7.436, 8.972, 0.483], [8.27, 6.838, 1.611], [5.334, 9.362, 3.171], [6.428, 0.34, 2.504]], "Ge": [[10.656, 2.089, 3.368], [11.013, 8.775, 2.911]], "O": [[8.9, 10.333, 9.304], [7.734, 1.307, 10.094], [10.917, 0.966, 4.646], [0.129, 7.863, 1.418], [1.917, 8.851, 7.736], [3.052, 5.92, 10.325], [3.241, 4.417, 3.933], [4.447, 10.073, 9.751], [1.006, 10.184, 0.538], [2.688, 8.027, 0.569], [0.653, 6.591, 7.678], [3.33, 7.181, 3.625], [1.245, 10.378, 6.026], [8.483, 6.382, 2.885], [0.748, 8.031, 9.979], [2.596, 0.754, 8.876], [2.187, 4.743, 8.374], [6.602, 9.713, 8.349], [4.797, 3.137, 0.794], [6.479, 9.826, 5.794], [1.493, 9.193, 3.458], [0.336, 1.44, 1.934], [1.08, 6.048, 3.854], [6.678, 3.148, 7.629], [9.692, 3.815, 10.745], [9.848, 5.648, 4.996], [2.94, 8.802, 5.631], [0.504, 2.256, 9.667], [10.028, 8.147, 4.163], [5.093, 7.614, 8.731], [4.031, 9.675, 3.375], [7.852, 7.42, 5.327], [0.13, 3.622, 3.864], [7.578, 2.718, 5.412], [8.939, 2.284, 3.121], [10.235, 10.262, 2.376], [0.89, 4.663, 6.187], [2.999, 3.445, 10.231], [5.876, 5.634, 7.656], [5.467, 7.532, 6.378], [1.028, 4.695, 10.541], [2.535, 5.767, 1.642], [5.304, 4.022, 9.627], [7.299, 0.851, 6.998], [0.803, 1.578, 7.104], [4.808, 6.692, 0.864], [5.946, 8.314, 3.805], [6.043, 10.161, 2.31], [7.999, 8.166, 1.418], [7.299, 3.643, 0.593], [9.893, 10.938, 6.769], [7.737, 4.891, 9.401], [0.256, 10.872, 8.923], [10.346, 8.656, 7.952], [7.933, 10.273, 0.426], [4.723, 1.628, 9.905], [9.888, 0.538, 0.094], [6.37, 1.226, 1.457], [8.444, 6.014, 0.54], [9.146, 2.529, 7.389], [6.502, 3.266, 3.045], [4.827, 0.283, 7.515], [6.49, 8.572, 10.713], [6.876, 0.765, 3.739], [10.806, 4.416, 8.37]], "P": [[4.433, 3.053, 10.408], [0.89, 5.079, 7.647], [8.536, 0.165, 10.509], [3.375, 6.571, 0.619], [7.79, 2.316, 6.912]], "Si": [[10.963, 0.044, 1.228], [7.5, 2.268, 3.864], [6.453, 8.249, 5.329], [5.626, 8.975, 9.424], [1.057, 1.146, 8.65], [6.452, 4.461, 8.556], [10.066, 10.223, 8.202], [6.271, 2.845, 1.498], [4.131, 0.368, 8.99], [1.158, 8.545, 0.347], [0.68, 8.058, 8.386], [2.665, 5.705, 3.335], [11.026, 3.739, 9.887], [2.921, 8.666, 4.005], [0.21, 4.993, 4.685], [9.018, 6.887, 4.334], [0.154, 0.463, 6.105], [8.295, 4.602, 10.902], [6.274, 10.711, 7.122]]}}, "run_times": ["melt and quench on the learned potential PET-MAD-S 1.6 (with VASP's single points, to correct its pressure), 6 runs (98 to 104 atoms): 10,829 to 18,077 s each on 4 vCPUs (AMD EPYC).", "r²SCAN+rVV10 relaxation in VASP, 6 runs (98 to 104 atoms): 428 to 3,173 s each on 16 vCPUs (AMD EPYC, Intel Xeon).", "r²SCAN response to a field in VASP, 4 runs (98 to 103 atoms): 1,291 to 1,854 s each on 16 vCPUs (AMD EPYC, Intel Xeon).", "r²SCAN response to a field in VASP (again, by damped steps, as the Born charges had missed their sum rule), 3 runs (98 to 103 atoms): 1,855 to 3,766 s each on 16 vCPUs (AMD EPYC, Intel Xeon).", "r²SCAN+rVV10 force constants in VASP, 4 runs (98 to 103 atoms): 1,268 to 1,787 s each on 16 vCPUs (AMD EPYC, Intel Xeon).", "r²SCAN+rVV10 elastic constants in VASP, 6 runs (98 to 104 atoms): 1,467 to 2,840 s each on 16 vCPUs (AMD EPYC, Intel Xeon).", "HSE06 levels in VASP, 4 runs (98 to 103 atoms): 116 to 231 s each on 16 vCPUs (AMD EPYC, Intel Xeon).", "r²SCAN optical spectrum in VASP, 4 runs (98 to 103 atoms): 625 to 752 s each on 16 vCPUs (AMD EPYC, Intel Xeon)."]}